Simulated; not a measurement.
{"formula": "CaAs2", "space_group": "P2_1/m", "property": "phonon spectrum", "method": {"name": "harmonic phonons by finite displacements in r²SCAN", "program": "The DFT code for the forces and phonopy 4.13 for the interpolation, with our own scripts for the force constants and sums", "known_error": "In our tests on crystals that r²SCAN makes metals without moments, the entropy at 298 K was typically 2% from the measured one and at worst 13% too low (13 crystals), the highest optical frequency at Γ, without any longitudinal shift, typically 4% and at worst 14% (14), and the zone's boundary wasn't tested."}, "notes": ["The force constants are from frozen waves at 8 distinct wavevectors, on a superlattice that is at least 7 Å across.", "The electrons are smeared by 0.15 eV, which weakens any anomaly that comes from the Fermi surface.", "On a superlattice under 10 Å across the displacements may be off by 5% or more, since it has few of the long waves on which they rest.", "The sums over the modes are given whether or not the crystal survives to each temperature, and leave out anharmonicity, thermal expansion and the electrons' part.", "The k-points can move a metal's low modes far: in our tests a denser mesh raised one by half in one metal, and made a large imaginary one real in another.", "An instability that the Fermi surface causes between the calculated wavevectors could be missed, as could a weak one to a uniform strain.", "The Debye temperature is that of a Debye spectrum with the same mean frequency, and can lie far from the usual one, which rests on the sound waves.", "The dispersion's lines are in the reciprocal axes of the conventional cell, and run from Γ up to the wave that doubles the primitive cell. A point with * is interpolated, which is least sure for the lowest branches, and can make a real mode imaginary. On a superlattice under 10 Å across, a low mode with * can be off by half or more, as one was in our test of HfVGe.", "Wavevectors q are in the reciprocal axes of the conventional cell."], "caution": "Some of these results are doubtful; see the notes after them.", "values": {"has_imaginary_modes": false, "highest_frequency_cm-1": 263, "optical_frequencies_at_gamma_cm-1": [74, 80, 87, 91, 125, 145, 147, 181, 193, 205, 205, 208, 210, 241, 256], "frequencies_at_zone_boundary_cm-1": {"q = (0, 0, 1/2)": [39, 48, 51, 55, 64, 73, 104, 128, 145, 147, 173, 202, 206, 206, 208, 220, 244, 254], "q = (1/2, 0, 1/2)": [45, 65, 80, 86, 94, 104, 135, 135, 142, 154, 169, 180, 196, 200, 206, 218, 237, 263], "q = (1/2, 0, 0)": [47, 66, 72, 87, 91, 121, 124, 131, 139, 150, 167, 188, 192, 199, 218, 219, 242, 263], "q = (0, 1/2, 1/2)": [83, 83, 112, 112, 113, 113, 127, 127, 171, 171, 175, 175, 204, 204, 214, 214, 225, 225], "q = (1/2, 1/2, 1/2)": [85, 85, 95, 95, 111, 111, 129, 129, 153, 153, 174, 174, 206, 206, 214, 214, 221, 221], "q = (1/2, 1/2, 0)": [85, 85, 94, 94, 114, 114, 126, 126, 153, 153, 169, 169, 206, 206, 215, 215, 225, 225], "q = (0, 1/2, 0)": [91, 91, 104, 104, 113, 113, 130, 130, 170, 170, 175, 175, 206, 206, 209, 209, 225, 225]}, "dispersion_cm-1": {"(ζ, 0, 0)": {"ζ = 0": [0, 0, 0, 74, 80, 87, 91, 125, 145, 147, 181, 193, 205, 205, 208, 210, 241, 256], "ζ = 1/8*": [19, 26, 38, 75, 77, 83, 108, 126, 144, 146, 177, 192, 202, 205, 210, 215, 240, 256], "ζ = 1/4*": [40, 49, 58, 75, 82, 91, 128, 131, 141, 143, 167, 190, 200, 202, 213, 221, 239, 259], "ζ = 3/8*": [49, 62, 66, 81, 88, 113, 126, 133, 138, 153, 159, 188, 196, 200, 217, 220, 241, 262], "ζ = 1/2": [47, 66, 72, 87, 91, 121, 124, 131, 139, 150, 167, 188, 192, 199, 218, 219, 242, 263]}, "(0, ζ, 0)": {"ζ = 0": [0, 0, 0, 74, 80, 87, 91, 125, 145, 147, 181, 193, 205, 205, 208, 210, 241, 256], "ζ = 1/8*": [23, 27, 56, 77, 85, 90, 94, 140, 143, 155, 179, 191, 203, 205, 208, 212, 235, 251], "ζ = 1/4*": [49, 56, 73, 97, 99, 103, 111, 140, 165, 167, 178, 188, 192, 196, 212, 219, 223, 240], "ζ = 3/8*": [72, 79, 89, 106, 112, 118, 122, 137, 170, 170, 177, 186, 196, 197, 213, 214, 223, 229], "ζ = 1/2": [91, 91, 104, 104, 113, 113, 130, 130, 170, 170, 175, 175, 206, 206, 209, 209, 225, 225]}, "(0, 0, ζ)": {"ζ = 0": [0, 0, 0, 74, 80, 87, 91, 125, 145, 147, 181, 193, 205, 205, 208, 210, 241, 256], "ζ = 1/8*": [11, 14, 21, 73, 75, 87, 94, 125, 145, 147, 179, 197, 204, 205, 208, 211, 241, 255], "ζ = 1/4*": [22, 28, 40, 67, 68, 84, 98, 126, 145, 147, 175, 202, 203, 205, 208, 215, 242, 255], "ζ = 3/8*": [32, 40, 55, 59, 61, 78, 102, 128, 145, 147, 173, 202, 205, 206, 208, 218, 243, 254], "ζ = 1/2": [39, 48, 51, 55, 64, 73, 104, 128, 145, 147, 173, 202, 206, 206, 208, 220, 244, 254]}}, "density_of_states": {"bin_width_cm-1": 20, "percent_of_modes": [0, 1, 4, 9, 10, 11, 9, 7, 11, 10, 17, 8, 3, 0]}, "mean_frequency_cm-1": 152, "mean_frequency_by_element_cm-1": {"Ca": 167, "As": 144}, "debye_temperature_of_the_mean_frequency_K": 291, "widest_gap_cm-1": 0, "zero_point_energy_meV_per_atom": 28.2, "vibrational_free_energy_meV_per_atom": {"50 K": 28, "100 K": 23, "200 K": 3, "298 K": -29, "600 K": -170, "1000 K": -417}, "vibrational_entropy_J_per_K_mol_atoms": {"50 K": 4.0, "100 K": 12.6, "200 K": 26.5, "298 K": 35.7, "600 K": 52.7, "1000 K": 65.3}, "isochoric_heat_capacity_J_per_K_mol_atoms": {"50 K": 8.0, "100 K": 16.9, "200 K": 22.4, "298 K": 23.7, "600 K": 24.6, "1000 K": 24.8}, "isochoric_specific_heat_at_298_K_J_per_g_K": 0.375, "mean_on_site_force_constant_N_per_m": {"Ca": 70, "As": 109}, "rms_displacement_along_one_axis_at_298_K_Å": {"Ca": 0.104, "As": 0.102}, "rms_displacement_along_one_axis_at_0_K_Å": {"Ca": 0.053, "As": 0.045}, "rms_displacement_by_axis_at_298_K_Å": {"Ca": {"a": 0.105, "b": 0.097, "c": 0.108}, "As": {"a": 0.101, "b": 0.09, "c": 0.113}}}, "structure": {"cell": {"a": 4.428, "b": 3.755, "c": 8.433, "beta": 98.64}, "sites": [["Ca", "2e", 0.1166, 0.25, 0.2231], ["As", "2e", 0.4288, 0.25, 0.9008], ["As", "2e", 0.6765, 0.25, 0.4806]], "relaxed_in": "r²SCAN", "starting_structure": "a calculated one from the Alexandria database"}, "ground_state": {"method": "r²SCAN", "program": "dft", "energy_above_hull_meV_per_atom": 19, "magnetic_order": "none"}, "notes_on_the_results": {"notes": ["The zone's boundary is listed only where a wave doubles the cell. The softest mode there has 81% of its kinetic energy on As and 19% on Ca, and moves the atoms mostly along a. As moves furthest.", "The spectrum has no gap wider than 6 cm⁻¹.", "It's calculated as a metal, without LO–TO splitting, so if the real crystal has a gap, the top of each band of modes may be too low.", "The remaining notes are on the crystal's structure and ground state.", "Learned potentials relaxed some other structures of this formula and put them higher, and DFT didn't calculate them, so one may still be lower.", "The ground state's bands, in r²SCAN, touch or overlap only slightly, and that functional can close a real gap."]}, "run_times": {"this_property": ["r²SCAN single point, 51 runs: from 11 s (6 atoms, 768 k-points) to 45 s (12 atoms, 384 k-points) on 16 vCPUs (AMD EPYC), summing to 27 min.", "phonopy, phonon spectrum and thermal properties from given force constants (6 atoms): 1 s on 4 vCPUs (AMD EPYC).", "phonopy, phonon density of states from given force constants (6 atoms): 2 s on 4 vCPUs (AMD EPYC).", "phonopy, phonon dispersion from given force constants (6 atoms): 1 s on 4 vCPUs (AMD EPYC).", "Together these used 7.3 vCPU-hours."]}}